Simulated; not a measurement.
{"formula": "Ba2AgGa4Ge3", "space_group": "P-4m2", "property": "orbital make-up of the electronic states", "method": {"name": "r²SCAN, with Löwdin's projections of the states", "program": "our DFT code", "known_error": "In our tests on 61 crystals, our DFT code and VASP agreed within 0.05 eV on a centre and 1 point on a share nine times in ten, but another choice of orbitals often changes a share by 10 to 60% of itself, and typically moves a centre by 0.1 eV, or by 0.3 for an early metal's d and 0.7 for a metal's p."}, "notes": ["Our DFT code projects the states on free atoms' orbitals, made orthogonal by Löwdin's method, and our own script averages over energy, so counts and shares are approximate.", "A shell's centre is the mean energy of the middle 80% of its filled states, over all its element's atoms, and its marks are the means around their 10% and 90% points. Its count includes its share of the bonds, so a formally empty shell has one too.", "Energies are from the Fermi level, and states are counted down to −12 eV, or −17 for Ba 5p, Ga 4s, Ga 4p, Ge 4s and Ge 4p. A shell may have gaps between its marks, so its centre is a mean and needn't be a level. Weight in a distant band can pull a mark far out, and the centre too.", "Densities of states are of both spins, and are converged to about 5%, except beside narrow peaks and in dips. Those at the Fermi level are averaged over about 0.1 eV, so beside a steep edge they take in its tail.", "The rest of the states lies in shells that aren't named, such as most elements' outer s, or in no orbital, as between the atoms. Most metals' empty p shells aren't projected on, so their neighbours' counts and shares take in part of that weight.", "The empty d shell of Ba is projected on for the shares, and not for the counts.", "The d shell of Ba is wide enough to take in part of the neighbours' states, so its weight at the Fermi level can be too high.", "These states are calculated without spin–orbit coupling, which would split Ba 5p."], "structure": {"cell": {"a": 4.69, "c": 10.447}, "sites": [["Ba", "2g", 0, 0.5, 0.2504], ["Ag", "1a", 0, 0, 0], ["Ga", "1c", 0.5, 0.5, 0.5], ["Ga", "1d", 0, 0, 0.5], ["Ga", "2g", 0, 0.5, 0.8748], ["Ge", "1b", 0.5, 0.5, 0], ["Ge", "2g", 0, 0.5, 0.6235]], "relaxed_in": "r²SCAN", "starting_structure": "a calculated one from the Alexandria database"}, "values": {"filled_shells": {"Ba 5p": {"electrons_per_atom": 5.9, "centre_eV": -13.95, "lower_mark_eV": -14.1, "upper_mark_eV": -12.9}, "Ag 4d": {"electrons_per_atom": 9.8, "centre_eV": -5.13, "lower_mark_eV": -5.9, "upper_mark_eV": -4.3}, "Ga 4s": {"electrons_per_atom": 1.3, "centre_eV": -6.29, "lower_mark_eV": -10.2, "upper_mark_eV": -1.6}, "Ga 4p": {"electrons_per_atom": 2.2, "centre_eV": -3.64, "lower_mark_eV": -10.2, "upper_mark_eV": -0.6}, "Ge 4s": {"electrons_per_atom": 1.4, "centre_eV": -8.66, "lower_mark_eV": -10.8, "upper_mark_eV": -3.6}, "Ge 4p": {"electrons_per_atom": 3.0, "centre_eV": -3.4, "lower_mark_eV": -7.5, "upper_mark_eV": -1.0}}, "states_at_the_fermi_level_per_eV_per_atom": 0.37, "mean_states_per_eV_per_atom_in_ranges_from_the_fermi_level": {"−1.5 to 0 eV": 0.33, "−0.3 to 0 eV": 0.33, "0 to 0.3 eV": 0.29, "0 to 1.5 eV": 0.39}, "shares_at_the_fermi_level_percent": {"Ga 4p": 33, "Ba 5d": 21, "Ge 4p": 19, "Ga 4s": 12, "Ge 4s": 6, "Ag 4d": 2, "the rest": 7}, "states_at_the_fermi_level_per_eV_per_atom_of_its_element": {"Ba 5d": 0.39, "Ag 4d": 0.061, "Ga 4s": 0.11, "Ga 4p": 0.3, "Ge 4s": 0.073, "Ge 4p": 0.24}}, "ground_state": {"method": "r²SCAN", "program": "our DFT code", "energy_above_hull_meV_per_atom": 76, "magnetic_order": "none"}, "notes_on_the_results": {"notes": ["Within 1.5 eV of the Fermi level the density of states, per eV and atom and averaged over about 0.1 eV, is highest (0.56) at +0.80 eV. Within 1.5 eV of the Fermi level it is lowest (0.19) at −0.30 eV."]}, "run_times": {"this_property": ["Our DFT code, r²SCAN single point with density of states, 2 runs (10 atoms, 256 k-points, 1,372-point k-mesh for the density of states): 32 to 35 s each on 16 vCPUs (AMD EPYC).", "Of these, the runs added for the analysis of the shells (methods run: r²SCAN) used 9.3 vCPU-minutes.", "Of these, the runs added for the analysis of the Fermi level (methods run: r²SCAN) used 8.5 vCPU-minutes.", "A calculation may also rest on runs that weren't added for it."]}}